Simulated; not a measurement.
{"formula": "BiCr(PO4)2", "space_group": "P-3m1", "property": "band gap", "method": {"name": "HSE06, without phonons or spin–orbit coupling, but for the values that name the coupling", "program": "dft", "known_error": "In our tests on 44 magnetic insulators of 3d metals, HSE06 missed the measured gap, mostly an edge of absorption, by 0.7 eV on average, and was usually too wide."}, "notes": ["Whether the gap is direct is judged in the zone of the magnetic cell, which is twice as large as the crystal's primitive cell and folds its bands.", "Excitations within a partly filled d shell can absorb light far below this gap.", "That is with the moments along c, and is only an estimate, since a magnet's band edges may be other states in the two methods.", "The remaining notes are on the crystal's structure and ground state.", "r²SCAN+U can choose the wrong magnetic order, or give one to a crystal that really has none."], "values": {"band_gap_eV": 4.84, "gap_type": "indirect", "least_direct_gap_eV": 4.88, "band_gap_with_spin_orbit_eV": 4.26, "sizes_of_the_largest_moments_within_atomic_spheres_μB": {"Cr": 2.43}}, "structure": {"cell": {"a": 5.089, "c": 6.587}, "sites": [["Bi", "1a", 0, 0, 0], ["Cr", "1b", 0, 0, 0.5], ["P", "2d", "1/3", "2/3", 0.2313], ["O", "2d", "1/3", "2/3", 0.0004], ["O", "6i", 0.1679, 0.8321, 0.3053]], "relaxed_in": "r²SCAN+U (U = 1 eV on Cr)", "starting_structure": "a calculated one from the Alexandria database"}, "ground_state": {"method": "r²SCAN+U", "program": "dft", "energy_above_hull_meV_per_atom": 67, "band_gap_eV": 3.43, "band_gap_with_spin_orbit_eV": 2.86, "magnetic_order": "antiferromagnetic"}, "notes_on_the_results": {"notes": ["The gap with spin–orbit coupling is HSE06's, less the 0.58 eV that the coupling takes from the gap in r²SCAN+U on this structure."]}, "run_times": {"this_property": ["HSE06 single point with band energies (24 atoms, 30 k-points, bands at 6 k-points, spin-polarised): 60 s on 16 vCPUs (AMD EPYC)."]}}